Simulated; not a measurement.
{"formula": "CaBiO(CO3)F", "space_group": "Pcca", "property": "Seebeck coefficient against doping and temperature", "of": {"carriers": "holes"}, "method": {"name": "Boltzmann equation at a constant relaxation time, on r²SCAN's bands with spin–orbit coupling", "program": "The DFT code and BoltzTraP2 26.3.1", "known_error": "In our only tests with gaps over 1 eV in r²SCAN, on three oxides and TiCoSb, whose gaps reach 2.2 eV, it fell short of all 14 measured coefficients, typically by a third. Our checks add no k-points between the lines that a note describes, so a value can occasionally be off by several times what they show, above all where many bands cross near an edge, as in a supercell."}, "notes": ["Each mass is that of one parabolic band with as many holes and the same conductivity or Seebeck coefficient.", "The values without an axis are for grains of all orientations side by side.", "While one sign of carrier conducts, the coefficient depends on how the relaxation time changes with energy, and not on its length. The second set of values has scattering in proportion to the density of states, which in doped crystals missed measurements by more, nearly always falling short, and sometimes had the wrong sign.", "Doping only moves the Fermi level in the static crystal's bands, which is crude at 10²¹ per cm³. Phonon drag and polarons are left out, and whether the crystal can be so doped or so heated isn't calculated.", "The remaining notes are on the crystal's structure and ground state.", "With spin–orbit coupling a gap in r²SCAN is usually too narrow, so it needn't be nearer the real one than the gap without."], "caution": "Some of these results are doubtful; see the notes after them.", "values": {"net_doping_per_cm3": [1e+18, 1e+19, 1e+20, 1e+21], "seebeck_coefficient_microvolt_per_K": {"300 K": [784, 585, 390, 207], "600 K": [835, 637, 438, 238], "900 K": [845, 646, 448, 246]}, "seebeck_coefficient_with_scattering_by_density_of_states_microvolt_per_K": {"300 K": [668, 470, 275, 106], "600 K": [777, 579, 381, 187], "900 K": [811, 613, 415, 216]}, "seebeck_coefficient_by_axis_microvolt_per_K": {"a": {"300 K": [794, 596, 400, 212], "600 K": [837, 639, 440, 240], "900 K": [845, 647, 448, 246]}, "b": {"300 K": [726, 528, 333, 162], "600 K": [null, null, null, null], "900 K": [null, null, null, null]}, "c": {"300 K": [787, 589, 393, 210], "600 K": [837, 639, 440, 240], "900 K": [846, 648, 449, 248]}}, "conductivity_over_relaxation_time_1e18_per_ohm_m_s": {"300 K": [0.0028, 0.028, 0.27, 2.5], "600 K": [0.0016, 0.016, 0.16, 1.5], "900 K": [0.0011, 0.011, 0.11, 1.1]}, "conductivity_over_relaxation_time_by_axis_1e18_per_ohm_m_s": {"a": {"300 K": [0.004, 0.04, 0.39, 3.6], "600 K": [0.0024, 0.024, 0.24, 2.3], "900 K": [0.0017, 0.017, 0.17, 1.6]}, "b": {"300 K": [0.00096, 0.0096, 0.092, 0.68], "600 K": [null, null, null, null], "900 K": [null, null, null, null]}, "c": {"300 K": [0.0035, 0.035, 0.34, 3.1], "600 K": [0.0021, 0.021, 0.2, 1.9], "900 K": [0.0014, 0.014, 0.14, 1.4]}}, "fermi_level_below_the_valence_band_top_eV": {"300 K": [-0.17, -0.11, -0.05, 0.02], "600 K": [-0.41, -0.29, -0.17, -0.04], "900 K": [-0.66, -0.48, -0.3, -0.11]}, "conductivity_mass_in_electron_masses": {"300 K": [10, 10, 10, 11], "600 K": [17, 17, 18, 19], "900 K": [25, 25, 25, 27]}, "seebeck_mass_in_electron_masses": {"300 K": [9.5, 9.5, 9.6, 10], "600 K": [7.0, 7.0, 7.0, 6.6], "900 K": [5.1, 5.1, 5.0, 4.7]}, "highest_power_factor_over_relaxation_time_1e10_W_per_m_K2_s": {"300 K": 10, "600 K": 8.6, "900 K": 6.4}, "doping_at_that_power_factor_per_cm3": {"300 K": 1e+21, "600 K": 1e+21, "900 K": 1e+21}, "seebeck_coefficient_at_that_power_factor_microvolt_per_K": {"300 K": 207, "600 K": 238, "900 K": 246}, "gap_of_these_bands_eV": 2.57}, "structure": {"cell": {"a": 5.354, "b": 13.591, "c": 5.359}, "sites": [["Ca", "4c", 0, 0.4006, 0.25], ["Bi", "4c", 0, 0.0945, 0.25], ["C", "4c", 0, 0.7439, 0.25], ["O", "4c", 0, 0.8406, 0.25], ["O", "4d", 0.25, 0, 0.0027], ["O", "8f", 0.1482, 0.3007, 0.8973], ["F", "4e", 0.25, 0.5, 0.0125]], "relaxed_in": "r²SCAN", "starting_structure": "a measured one from the Crystallography Open Database"}, "ground_state": {"method": "r²SCAN", "program": "dft", "energy_above_hull_meV_per_atom": 0, "magnetic_order": "none"}, "notes_on_the_results": {"notes": ["The holes are so heavy that they may hop rather than move in bands, which the calculation assumes.", "The bands have a gap of 2.57 eV, against a gap of 2.99 eV without spin–orbit coupling.", "The sums count the calculated bands' states within 1.2 eV of the band edges, with BoltzTraP2's limit on the Fermi function's argument (fd._FD_XMAX) set to 60. For the second set, our script finds the mean squared velocity at each energy in bins of 0.005 meV, on up to eight randomly shifted k-meshes.", "BoltzTraP2 interpolated the bands from 342 k-points that symmetry leaves distinct, and misses further points near the edges by about 1 meV. The crystal's lattice planes lie up to 13.6 Å apart, so each k-point near a band edge was put on a line of 16 across the zone, at right angles to those planes. As a check, the sums were repeated with lines of half as many, and with a Fourier series that is smoother from one line to the next, each time with other random shifts. That changes the given tables of Seebeck coefficients and conductivities by 4% or less, with a coefficient's size taken as at least 86 μV/K and at most 500. Any that it changes by over 5%, or doesn't give, is null, as is an axis's coefficient wherever its conductivity is. So is any mass or power factor that rests on one, or itself changes by over 10%, or whose best doping isn't settled.", "The highest power factor is sought among the dopings of 10¹⁷ to 10²¹ per cm³ that give the coefficient the carriers' own sign, and leave the Fermi level within 0.5 eV of the gap. At 300, 600 and 900 K it is still rising at one of those limits.", "The remaining notes are on the crystal's structure and ground state.", "Without spin–orbit coupling, a wide gap in r²SCAN of an oxide of Bi is typically within about 10% of the measured edge of absorption."]}, "run_times": {"this_property": ["r²SCAN+SOC single point with band energies, 3 runs (32 atoms, 36 k-points): from 40 s (bands at 27 k-points) to 80 s (bands at 61 k-points) on 16 vCPUs (AMD EPYC), summing to 2.7 min.", "r²SCAN+SOC single point with band energies, 2 runs (32 atoms, 36 k-points, bands at 132 k-points): 4.1 to 4.5 min each on 16 vCPUs (Intel Xeon).", "BoltzTraP2, band interpolation and Boltzmann transport, 3 runs (32 atoms, 12 bands): from 12 s (186 irreducible k-points) to 18 s (342 irreducible k-points) on 4 vCPUs (AMD EPYC), summing to 45 s.", "Together these used 3.1 vCPU-hours."]}}